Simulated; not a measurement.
{"material": "amorphous Si₀.₆B₀.₄O₀.₇₂N₀.₇₂ on 4H-SiC", "family": "amorphous insulators on GaN and silicon carbide", "design": {"channel": "4H-SiC", "host": "Si", "guest": "B", "share": 0.4, "nitrogen": 0.5}, "what": "one cell of amorphous Si₀.₆B₀.₄O₀.₇₂N₀.₇₂", "formula": "B22N40O39Si33", "method": "Quenched from the melt with the learned potential PET-MAD, which also gave the vibrations, and relaxed with its cell in r²SCAN (our DFT code). The gap with vibrations is from one snapshot, so its difference from the gap at rest is noisy. A gap is at Γ. It passes over one filled level for every 20 anions, and up to as many empty ones that are spread over fewer than ten atoms. The optical permittivity is from r²SCAN in VASP.", "check_against_measurements": {"summary": "Barriers for holes were compared with 18 photoemission values from three groups, mostly of simple oxides on GaN. A change of insulator within one group's values was 0.63 eV off, against 1.03 eV for predicting no change, but among the metal oxides alone it was hardly better than predicting no change. Barriers for electrons failed the same check (1.6 eV off, no better than no change), and oxynitrides, the interface's own dipole and the other properties are unchecked.", "properties": {"barrier for holes": {"bar": "missed, with an error in a change of 0.63 eV, where 0.5 was allowed and predicting no change gives 1.03", "least_change_taken_as_resolved": "0.65 eV"}}, "failed": {"barrier for electrons": "an error in a change of 1.63 eV, against a bar of 0.50 and 1.60 for predicting no change"}}, "known_limit": "Against 12 measured cases on GaN and SiC, ten of this method's conduction edges were within about 0.8 eV, as often high as low. MgO's was about 3 eV too low, and that of an oxide of Al and Ti 1.5 eV too high. So a change in the barrier for electrons between insulators was no better than predicting none.", "caveats": ["By our own rule, a cell is partly crystallised if its cations' strongest Bragg peak is over half a perfect crystal's. Glassy ones have 0.15 to 0.4 of it, and some lie between.", "The hybrid's gaps of these glasses can miss those of real films by about 2 eV either way. Silica's is 9.9 eV against a measured 8.9 (Afanas'ev and Stesmans, 2000), and MgO's barriers on GaN are 2.3 eV for holes and 0.1 for electrons, against a measured 1.2 and 2.8 (Supardan and colleagues, 2019)."], "quench_ps": 13.8, "partly_crystallised": false, "density_g_cm3": 2.294, "optical_permittivity_zz": 2.769, "gap_ev": {"r2scan": 4.377, "hse06": 5.29, "dielectric_dependent_pbe0": 7.085, "dielectric_dependent_pbe0_with_vibrations": 6.752}, "cations": {"B": {"anions_around": 2.909, "median_bond_angstrom": 1.43}, "Si": {"anions_around": 4.0, "median_bond_angstrom": 1.701}}, "largest_force_left_ev_angstrom": 0.043, "structure_from_learned_potential": {"lattice_angstrom": [[11.922, 0.0, 0.0], [0.0, 11.922, 0.0], [0.0, 0.0, 11.922]], "sites_fractional": [["N", 0.7516, 0.5056, 0.3749], ["B", 0.7403, 0.5613, 0.0587], ["O", 0.5937, 0.0299, 0.8501], ["N", 0.0856, 0.6856, 0.5481], ["Si", 0.2183, 0.6437, 0.0201], ["N", 0.1624, 0.2813, 0.857], ["B", 0.5251, 0.4989, 0.3334], ["Si", 0.6845, 0.7468, 0.9232], ["O", 0.9454, 0.217, 0.9034], ["O", 0.2433, 0.9535, 0.656], ["Si", 0.1309, 0.4605, 0.3755], ["N", 0.1391, 0.8812, 0.9884], ["N", 0.3882, 0.5296, 0.8101], ["N", 0.6524, 0.7562, 0.25], ["Si", 0.2285, 0.842, 0.7351], ["N", 0.013, 0.4193, 0.974], ["Si", 0.7017, 0.4265, 0.2594], ["Si", 0.6142, 0.9386, 0.9456], ["Si", 0.0564, 0.7934, 0.9016], ["O", 0.1067, 0.673, 0.954], ["B", 0.0015, 0.7188, 0.4608], ["O", 0.9368, 0.2221, 0.1523], ["B", 0.7377, 0.745, 0.1608], ["O", 0.4159, 0.9556, 0.4455], ["Si", 0.8893, 0.4835, 0.6899], ["N", 0.6393, 0.9906, 0.287], ["O", 0.3248, 0.7466, 0.7191], ["O", 0.0326, 0.7244, 0.215], ["B", 0.7308, 0.2213, 0.344], ["N", 0.02, 0.9555, 0.2115], ["N", 0.614, 0.2027, 0.3765], ["N", 0.1004, 0.107, 0.031], ["B", 0.8187, 0.0203, 0.6627], ["O", 0.3264, 0.3318, 0.475], ["N", 0.9914, 0.4469, 0.3403], ["Si", 0.5149, 0.7175, 0.2487], ["O", 0.2269, 0.9795, 0.1725], ["B", 0.9868, 0.4631, 0.2202], ["Si", 0.0608, 0.673, 0.6925], ["O", 0.2306, 0.6864, 0.1477], ["B", 0.5474, 0.5224, 0.137], ["Si", 0.7247, 0.875, 0.2944], ["N", 0.5519, 0.5363, 0.4502], ["Si", 0.2873, 0.2609, 0.7832], ["B", 0.6496, 0.1027, 0.7818], ["Si", 0.1875, 0.5766, 0.5626], ["O", 0.7832, 0.9198, 0.4123], ["O", 0.9858, 0.0438, 0.3963], ["O", 0.4094, 0.16, 0.5257], ["N", 0.7222, 0.6823, 0.0511], ["N", 0.4182, 0.3237, 0.8152], ["B", 0.8569, 0.8856, 0.9316], ["O", 0.5269, 0.1669, 0.1804], ["O", 0.8251, 0.5157, 0.992], ["N", 0.5469, 0.8067, 0.9236], ["Si", 0.4359, 0.7902, 0.0072], ["N", 0.93, 0.6284, 0.732], ["B", 0.343, 0.2491, 0.5516], ["Si", 0.666, 0.0694, 0.4068], ["Si", 0.541, 0.0304, 0.1889], ["Si", 0.0728, 0.2022, 0.1417], ["Si", 0.3096, 0.6129, 0.7164], ["N", 0.3371, 0.5824, 0.5754], ["Si", 0.3305, 0.0098, 0.752], ["O", 0.1454, 0.4601, 0.5087], ["O", 0.4708, 0.7417, 0.1251], ["O", 0.9297, 0.6413, 0.4174], ["N", 0.9627, 0.3842, 0.7444], ["O", 0.2172, 0.3729, 0.3175], ["O", 0.0771, 0.0646, 0.8273], ["O", 0.7897, 0.1355, 0.3955], ["N", 0.1713, 0.5788, 0.7082], ["B", 0.4307, 0.4305, 0.7541], ["Si", 0.1697, 0.1398, 0.8927], ["N", 0.3484, 0.899, 0.039], ["N", 0.0836, 0.5139, 0.1639], ["O", 0.486, 0.5135, 0.0354], ["N", 0.7736, 0.2999, 0.2615], ["B", 0.8623, 0.6994, 0.8064], ["O", 0.3462, 0.6793, 0.9638], ["O", 0.1733, 0.5922, 0.3462], ["N", 0.1003, 0.7928, 0.7645], ["N", 0.4216, 0.9606, 0.2329], ["N", 0.8278, 0.8209, 0.2051], ["O", 0.4487, 0.7889, 0.3449], ["O", 0.1532, 0.3066, 0.1127], ["N", 0.3008, 0.1251, 0.8316], ["O", 0.5521, 0.6179, 0.6648], ["Si", 0.9622, 0.8304, 0.2599], ["N", 0.5611, 0.3916, 0.2858], ["Si", 0.0157, 0.3317, 0.8557], ["N", 0.6032, 0.2091, 0.7663], ["Si", 0.8899, 0.5114, 0.426], ["B", 0.6755, 0.5568, 0.4587], ["O", 0.7507, 0.4899, 0.7105], ["O", 0.6015, 0.0318, 0.5225], ["N", 0.9846, 0.8291, 0.408], ["N", 0.9147, 0.9796, 0.9708], ["B", 0.8694, 0.3063, 0.1898], ["O", 0.0959, 0.1407, 0.2609], ["N", 0.2484, 0.5024, 0.0071], ["O", 0.7517, 0.0693, 0.7325], ["O", 0.7209, 0.6207, 0.5448], ["N", 0.9136, 0.7822, 0.8873], ["Si", 0.6886, 0.6083, 0.6828], ["B", 0.5134, 0.2601, 0.7927], ["B", 0.4279, 0.9035, 0.3435], ["O", 0.9011, 0.4708, 0.5522], ["Si", 0.4659, 0.0374, 0.5432], ["O", 0.2827, 0.261, 0.6486], ["B", 0.9109, 0.451, 0.0321], ["B", 0.3085, 0.3204, 0.3628], ["B", 0.332, 0.9439, 0.1512], ["N", 0.8976, 0.4217, 0.153], ["N", 0.2935, 0.9063, 0.8455], ["N", 0.4994, 0.574, 0.2442], ["Si", 0.5166, 0.2549, 0.2871], ["B", 0.2581, 0.899, 0.9571], ["O", 0.4715, 0.4264, 0.6484], ["N", 0.7386, 0.8774, 0.9356], ["Si", 0.4756, 0.5458, 0.5721], ["N", 0.6696, 0.4958, 0.1339], ["Si", 0.1306, 0.4294, 0.0556], ["Si", 0.9161, 0.944, 0.4627], ["Si", 0.9781, 0.0867, 0.9236], ["N", 0.7366, 0.6901, 0.7986], ["B", 0.0337, 0.0464, 0.2933], ["Si", 0.3785, 0.5334, 0.954], ["O", 0.4448, 0.0109, 0.6763], ["Si", 0.1308, 0.634, 0.2244], ["Si", 0.1098, 0.9702, 0.0987], ["O", 0.3807, 0.2615, 0.2983], ["O", 0.5777, 0.9896, 0.0653], ["N", 0.8893, 0.973, 0.5962]]}, "structure_after_r2scan": {"lattice_angstrom": [[11.756, -0.033, -0.087], [-0.033, 12.314, -0.201], [-0.087, -0.201, 11.748]], "sites_fractional": [["N", 0.7504, 0.5094, 0.3759], ["B", 0.7414, 0.5613, 0.0599], ["O", 0.6011, 0.01, 0.8395], ["N", 0.0859, 0.6867, 0.5489], ["Si", 0.2163, 0.6377, 0.0198], ["N", 0.1602, 0.2751, 0.8538], ["B", 0.5231, 0.498, 0.3326], ["Si", 0.6855, 0.7435, 0.9309], ["O", 0.9413, 0.2151, 0.8929], ["O", 0.2512, 0.9383, 0.6516], ["Si", 0.1306, 0.4676, 0.3726], ["N", 0.1376, 0.8875, 0.987], ["N", 0.3863, 0.5199, 0.8088], ["N", 0.6535, 0.7637, 0.2562], ["Si", 0.2359, 0.8366, 0.7367], ["N", 0.0093, 0.4135, 0.9696], ["Si", 0.7023, 0.4285, 0.2576], ["Si", 0.6111, 0.9307, 0.9441], ["Si", 0.0587, 0.7955, 0.9028], ["O", 0.1073, 0.6788, 0.9547], ["B", 0.0026, 0.7232, 0.4608], ["O", 0.9321, 0.2254, 0.1464], ["B", 0.739, 0.7466, 0.1665], ["O", 0.423, 0.9518, 0.4481], ["Si", 0.8921, 0.4866, 0.6925], ["N", 0.6455, 0.9978, 0.2835], ["O", 0.3301, 0.7394, 0.7323], ["O", 0.0357, 0.7272, 0.2157], ["B", 0.7329, 0.2289, 0.3422], ["N", 0.0264, 0.956, 0.2128], ["N", 0.6151, 0.2099, 0.3728], ["N", 0.0967, 0.1099, 0.0281], ["B", 0.8262, 0.024, 0.6669], ["O", 0.3045, 0.3165, 0.4736], ["N", 0.9887, 0.4556, 0.3383], ["Si", 0.5164, 0.7158, 0.2525], ["O", 0.2351, 0.9963, 0.1631], ["B", 0.9814, 0.4675, 0.2171], ["Si", 0.0612, 0.6742, 0.695], ["O", 0.2333, 0.6796, 0.15], ["B", 0.5483, 0.5228, 0.1382], ["Si", 0.7279, 0.8829, 0.2952], ["N", 0.5505, 0.5316, 0.4527], ["Si", 0.2874, 0.2526, 0.7825], ["B", 0.6527, 0.0951, 0.7887], ["Si", 0.1873, 0.5805, 0.5623], ["O", 0.7898, 0.9298, 0.4137], ["O", 0.9929, 0.0431, 0.4011], ["O", 0.4083, 0.1576, 0.512], ["N", 0.7238, 0.679, 0.0572], ["N", 0.4175, 0.3208, 0.8133], ["B", 0.8548, 0.8878, 0.9338], ["O", 0.5202, 0.1628, 0.1796], ["O", 0.8248, 0.5166, 0.9889], ["N", 0.5455, 0.8003, 0.9244], ["Si", 0.4353, 0.7797, 0.009], ["N", 0.9321, 0.6281, 0.7392], ["B", 0.3349, 0.2373, 0.5448], ["Si", 0.6693, 0.0824, 0.4034], ["Si", 0.5399, 0.0313, 0.1878], ["Si", 0.069, 0.2045, 0.1406], ["Si", 0.3113, 0.6096, 0.7209], ["N", 0.3377, 0.582, 0.5767], ["Si", 0.3308, 0.0073, 0.7507], ["O", 0.1451, 0.466, 0.5074], ["O", 0.4747, 0.7302, 0.1242], ["O", 0.9261, 0.6497, 0.4149], ["N", 0.9599, 0.3829, 0.7392], ["O", 0.22, 0.3856, 0.3117], ["O", 0.073, 0.0647, 0.8204], ["O", 0.7943, 0.1466, 0.3932], ["N", 0.1702, 0.582, 0.7094], ["B", 0.4281, 0.4229, 0.7505], ["Si", 0.1664, 0.139, 0.8895], ["N", 0.3457, 0.8819, 0.0444], ["N", 0.0781, 0.5174, 0.1609], ["O", 0.4838, 0.5089, 0.0365], ["N", 0.7734, 0.3053, 0.2606], ["B", 0.8639, 0.6998, 0.8127], ["O", 0.345, 0.6695, 0.9623], ["O", 0.1736, 0.5953, 0.3477], ["N", 0.1042, 0.7927, 0.7655], ["N", 0.4256, 0.9568, 0.2346], ["N", 0.8306, 0.8245, 0.2059], ["O", 0.4425, 0.7883, 0.3431], ["O", 0.1474, 0.3092, 0.1147], ["N", 0.2989, 0.1217, 0.8313], ["O", 0.5513, 0.6073, 0.6731], ["Si", 0.968, 0.8338, 0.2602], ["N", 0.5586, 0.3929, 0.2802], ["Si", 0.0126, 0.3268, 0.8491], ["N", 0.6021, 0.1973, 0.7924], ["Si", 0.8905, 0.5219, 0.4264], ["B", 0.6739, 0.5568, 0.4616], ["O", 0.7517, 0.4914, 0.711], ["O", 0.6065, 0.0468, 0.5204], ["N", 0.9899, 0.832, 0.4112], ["N", 0.9066, 0.9869, 0.9607], ["B", 0.8674, 0.3094, 0.186], ["O", 0.09, 0.1433, 0.2599], ["N", 0.243, 0.4998, 0.0051], ["O", 0.7571, 0.0756, 0.7339], ["O", 0.7195, 0.6228, 0.5496], ["N", 0.9143, 0.7867, 0.8906], ["Si", 0.6897, 0.6061, 0.6874], ["B", 0.5132, 0.2541, 0.8055], ["B", 0.4304, 0.9007, 0.3436], ["O", 0.907, 0.4851, 0.5533], ["Si", 0.4688, 0.0432, 0.5402], ["O", 0.2807, 0.2427, 0.6464], ["B", 0.9072, 0.4485, 0.0269], ["B", 0.3017, 0.3213, 0.3587], ["B", 0.3341, 0.9415, 0.1509], ["N", 0.8938, 0.4197, 0.1482], ["N", 0.2983, 0.9106, 0.8472], ["N", 0.5042, 0.5754, 0.248], ["Si", 0.5152, 0.2586, 0.2823], ["B", 0.2597, 0.8973, 0.9582], ["O", 0.467, 0.4198, 0.6428], ["N", 0.7375, 0.8711, 0.9508], ["Si", 0.4747, 0.5384, 0.5749], ["N", 0.6713, 0.4978, 0.1337], ["Si", 0.1266, 0.4274, 0.0556], ["Si", 0.924, 0.9469, 0.4675], ["Si", 0.9721, 0.0891, 0.9158], ["N", 0.7375, 0.6888, 0.8038], ["B", 0.0353, 0.0482, 0.2948], ["Si", 0.3756, 0.5261, 0.9535], ["O", 0.4439, 0.0235, 0.6737], ["Si", 0.1295, 0.6346, 0.2247], ["Si", 0.1114, 0.9785, 0.0963], ["O", 0.3778, 0.268, 0.2932], ["O", 0.5686, 0.9925, 0.0587], ["N", 0.9007, 0.9755, 0.6041]]}, "run_times": ["r²SCAN and HSE06 on the channel's crystal in our DFT code (8 atoms): 8 s on 16 vCPUs (Intel Xeon).", "melt, quench and vibrations of the glass with PET-MAD, 6 runs (134 atoms): 2,565 to 3,136 s each on 4 vCPUs (AMD EPYC).", "r²SCAN relaxation of the glass in our DFT code, 6 runs (134 atoms): 119 to 272 s each on 16 vCPUs (AMD EPYC).", "levels of the glass in our DFT code, once with HSE06 and twice with dielectric-dependent PBE0, 6 runs (134 atoms): 158 to 208 s each on 16 vCPUs (AMD EPYC).", "melt and quench of the insulator on the channel with PET-MAD, 10 runs (307 atoms): 1,135 to 2,115 s each on 16 vCPUs (AMD EPYC, Intel Xeon).", "r²SCAN relaxation of the stack in our DFT code, 10 runs (403 atoms): 185 to 526 s each on 16 vCPUs (AMD EPYC, Intel Xeon)."]}